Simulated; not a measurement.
{"film": "amorphous In–Ga oxide (In:Ga = 3:1)", "defect": "one added H", "method": "Plane-wave PAW DFT in VASP 6.6.1, with the potentials In_d, Ga_d_GW, Zn, O and H, at 450 eV, in a periodic amorphous cell of about 72 metal atoms, made self-consistent at the one k-point (¼, ¼, ¼). Each run begins with a rough one in PBEsol, which in a charged cell gives a BRMIX warning, as it starts from neutral atoms. Every run is a single point at a structure that r²SCAN relaxed in our DFT code, in a cell that a learned potential had quenched. A defect's structure is a minimum from a search about one site. It needn't be the lowest there, nor its charge the stable one. The cell has one defect for about 100 O, and a uniform background cancels any charge. Its O are matched to the perfect film's by the least movement, which also names any vacant site, and a distance from the defect is from the nearest of that site and its H. r²SCAN and LAK are meta-GGAs, and HSE06 is a screened hybrid. A quadrupole coupling, as NMR sees it, is C_Q = eQV_zz/h, where V_zz is the largest principal value in size of the electric field gradient at the nucleus, with the atoms at rest and no spin. η is that tensor's asymmetry, from 0 to 1, and near 1 the sign of C_Q means little. Q is 2.85783 for ²H, −25.58 for ¹⁷O, 772 for ¹¹⁵In, 107 for ⁷¹Ga and 122 for ⁶⁷Zn, in mb (Pyykkö, Mol. Phys. 116, 1328, 2018), the last good to 8%. The cores are frozen, so their polarisation is left out. The atoms described are any H, any hydroxyl's O, the nearest metal to any H on metal and, where electrons are trapped, the nearby metal or pair of metals whose spheres gain most s electrons in r²SCAN. Beside an H, those must also match the metals that hold the electrons in our DFT code. If that leaves no O or no metal, the most changed one is added, which is that within 4 Å whose 1s level the defect moves most, up or down. In, Ga and Zn count as bonded to O within 2.65, 2.35 and 2.5 Å, and to H within 2.45, 2.2 and 2.25, and H to O within 1.3.", "film's_making": "The film is modelled by 8 cubic, periodic and stoichiometric cells of 180 atoms, with no surface and no hydrogen of their own. A learned potential cooled each from a melt, at 10 K/ps from 1,900 to 700 K, at no pressure. r²SCAN relaxed the cells to zero pressure, though a cube keeps a shear stress of about 1 GPa, and aged them: it put a vacancy (neutral, and +2) or a proton at each O, or a hydride beside each metal atom, relaxed, undid that and relaxed again, and kept any form that was over 0.04 eV lower with no O–O or metal–metal bond. A wider search can still find lower ones. A sputtered or ALD film isn't made so, and its structure may differ.", "known_errors": "Against PySCF's r²SCAN with all electrons in 11 small molecules, the gradients at In, Ga and Zn were on average 10 to 12% too small with the usual potentials, and 2 to 4% with semicore ones, which free the next s and p shells. With either they were about 4% too small at O, and 3% too large at H. In four cells of amorphous InGaZnO₄, semicore potentials raised In's by 10%, Ga's by 9% and Zn's by 4%. No value here is corrected for that. In five defects' cells with the usual potentials, a cutoff of 600 eV or four k-points moved an element's in r²SCAN by under 1% on average. No larger cell was tried, and no second code has repeated a film.", "lab_check": "Against seven measured couplings of Zn, Ga and O in crystalline oxides and hydroxides, r²SCAN's median miss was 20%, which misses our bar of 15%, LAK's 20% and HSE06's 18%. r²SCAN's were 20 to 26% too small at three Ga, 43% at the one Zn, and up to 17% too large at three O. With semicore potentials, which we tried afterwards, its median miss was 18%. We found none at In or H, or in a film.", "series": "Quadrupole couplings: added H atoms in amorphous In–Ga oxide (In:Ga = 3:1)", "cell": {"name": "cell 8, site 134", "atoms_with_no_defect": "In54 Ga18 O108", "side_Å": 13.25, "film's_density_g/cm³": 6.51}, "charge": "−1", "hydrogen_is": "H on metal", "atoms_within_4_Å_of_the_defect_or_described_below,_by_their_numbers_in_this_cell,_xyz_in_Å": "H 180: 0.00 0.00 0.00; In 52: -0.07 0.25 1.78; In 38: 1.51 -1.29 -0.48; O 149: 2.12 -0.32 1.35; O 153: 0.12 0.68 -2.46; O 134: -2.27 1.06 -0.49; O 144: -1.54 -1.93 -1.21; O 81: -2.08 -0.81 1.84; O 97: 0.51 -2.72 0.85; Ga 69: -1.53 1.31 -2.11; O 75: 1.57 2.60 -0.53; In 3: -2.99 -0.89 -0.06; O 171: 2.88 0.22 -1.47; In 7: 2.94 1.39 0.49; O 155: -0.21 2.18 2.56; O 169: 0.20 -1.00 3.41; O 121: 1.55 -2.32 -2.24; In 1: 1.89 1.74 -2.61; In 15: -1.04 -2.52 2.73; In 28: -1.02 -3.72 -0.31", "about_this_form": ["This form came from a search for H on metal, which usually isn't the lowest at this charge: in r²SCAN a hydroxyl beside a metal–metal bond is often lower."], "nuclei": [{"nucleus": "²H of atom 180", "is": "an H on metal", "neighbours_(and_how_many_O_each_metal_has)": "In at 1.80 Å (4 O), In at 2.04 Å (5 O); nearest O at 2.54 and 2.55 Å", "C_Q_MHz": {"r²SCAN": 0.044, "LAK": 0.046, "HSE06": 0.045}, "η": {"r²SCAN": 0.56, "LAK": 0.57, "HSE06": 0.55}}, {"nucleus": "¹⁷O of atom 144", "is": "the most changed O within 4 Å", "neighbours_(and_how_many_O_each_metal_has)": "Ga at 1.90 Å (5 O), In at 2.06 Å (5 O), In at 2.12 Å (6 O)", "from_the_defect_Å": 2.75, "in_the_perfect_film": "Ga at 1.95 Å (5 O), In at 2.17 Å (6 O), In at 2.24 Å (6 O), In at 2.35 Å (6 O)", "moved_from_there_Å": 0.2, "in_the_perfect_film_in_r²SCAN": {"C_Q_MHz": -1.57, "η": 0.4}, "C_Q_MHz": {"r²SCAN": 4.18, "LAK": 3.91, "HSE06": 4.37}, "η": {"r²SCAN": 0.73, "LAK": 0.75, "HSE06": 0.71}}, {"nucleus": "¹¹⁵In of atom 52", "is": "the nearest metal to an H on metal", "neighbours": "O at 2.07, 2.09, 2.27 and 2.31 Å; H at 1.80 Å; nearest metal In at 3.09 Å", "from_the_defect_Å": 1.8, "in_the_perfect_film": "O at 2.03, 2.03, 2.09 and 2.09 Å; nearest metal In at 3.09 Å", "moved_from_there_Å": 0.53, "in_the_perfect_film_in_r²SCAN": {"C_Q_MHz": 222, "η": 0.6}, "C_Q_MHz": {"r²SCAN": -275, "LAK": -274, "HSE06": -284}, "η": {"r²SCAN": 0.71, "LAK": 0.71, "HSE06": 0.73}}], "other_atoms_within_4_Å": {"columns": "the atom (and its neighbours), its distance from the defect in Å, C_Q in MHz in the perfect film in r²SCAN, the same here in r²SCAN, LAK and HSE06, and η here in r²SCAN", "rows": ["In 38 (5 O and 1 H, was 6 O) 2.04 -372 -260 -258 -275 0.59", "O 149 (In4, was In3) 2.54 6.38 -1.07 -1.08 -1.09 0.90", "O 153 (In2Ga, was In3Ga) 2.55 2.96 -2.93 -2.75 -3.06 0.55", "O 134 (In2Ga) 2.56 2.96 4.61 4.33 4.80 0.47", "O 81 (In4) 2.89 -1.62 -1.54 1.43 -1.66 0.98", "O 97 (In3Ga) 2.90 -2.35 2.11 1.94 2.23 0.81", "Ga 69 (4 O) 2.92 27.8 27.6 27.8 28.7 0.43", "O 75 (In3) 3.08 5.12 5.23 4.82 5.52 0.30", "In 3 (6 O) 3.12 -190 -159 -159 -167 0.66", "O 171 (In4) 3.24 2.10 -0.91 -0.78 -1.01 0.76", "In 7 (6 O) 3.29 161 243 241 255 0.98", "O 155 (In2Ga) 3.37 5.75 5.77 5.38 6.02 0.50", "O 169 (In3) 3.56 5.19 5.88 5.41 6.17 0.43", "O 121 (In2Ga) 3.58 4.21 5.28 4.96 5.50 0.64", "In 1 (6 O) 3.66 157 237 237 245 0.36", "In 15 (6 O) 3.86 144 -142 -141 -150 0.83", "In 28 (5 O, was 6 O) 3.87 -324 -240 -239 -252 0.60"]}, "run_times": ["r²SCAN ground state, with core levels and field gradients, in VASP, 2 runs (180 to 181 atoms): 496 to 745 s each on 16 vCPUs (AMD EPYC).", "LAK ground state, with core levels and field gradients, in VASP (181 atoms): 765 s on 16 vCPUs (Intel Xeon).", "HSE06 ground state, with core levels and field gradients, in VASP (181 atoms): 3,310 s on 16 vCPUs (Intel Xeon)."]}